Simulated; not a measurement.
{"formula": "La2Mn2Si2N", "space_group": "C2/m", "property": "altermagnetism and spin splitting", "method": {"name": "r²SCAN", "program": "dft", "known_error": "Its classing of a given order agreed with a second analysis for all 137 antiferromagnets in our tests, so it is as sure as the calculated order and structure."}, "notes": ["These values belong to the calculated collinear order, which may well not be the real one, and another order would have others.", "The remaining notes are on the crystal's structure and ground state.", "r²SCAN can give a metal moments that are too large, or that the real one lacks, and can choose the wrong order."], "values": {"is_altermagnet": false, "largest_spin_moment_within_a_sphere_μB": 3.02}, "structure": {"cell": {"a": 11.27, "b": 4.085, "c": 7.304, "beta": 128.61}, "sites": [["La", "4i", 0.4382, 0, 0.7142], ["Mn", "4i", 0.1984, 0, 0.078], ["Si", "4i", 0.1458, 0, 0.6878], ["N", "2a", 0, 0, 0]], "relaxed_in": "r²SCAN", "starting_structure": "a calculated one from the Alexandria database"}, "ground_state": {"method": "r²SCAN", "program": "dft", "energy_above_hull_meV_per_atom": 35, "magnetic_order": "antiferromagnetic"}, "notes_on_the_results": {"notes": ["In the calculated order, spins are opposed in all of the Mn–Mn pairs at 2.91 Å and in all at 3.86 Å. The real crystal's pattern can be another.", "It isn't an altermagnet, since a translation takes one spin's atoms to the other's, which makes the two spins' bands the same at every k-point. None of the orders that were searched is one."]}}